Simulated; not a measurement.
{"formula": "Na2CeAcS4", "space_group": "P2/m", "property": "relaxed structure and formation energy", "method": {"name": "r²SCAN+rVV10", "program": "dft", "known_error": "On compounds with a large volume per atom in our tests, it missed measured formation enthalpies by 0.06 eV per atom and volumes by 1.7% on average."}, "notes": ["A learned potential took the relaxation's first steps, and DFT finished it. No distortion of lower symmetry was looked for, except any that an order of spins or orbitals brings, so the crystal may be unstable against one.", "The values with spin–orbit coupling rest on a further run, with no atom moved and the spins started along c. All the others leave it out.", "The hull is built from a list of measured and predicted phases of these elements, in the same method. Most of those were relaxed by a learned potential and then loosely by DFT, which in a few left the potential's cell as it was.", "A label such as Na1 counts that element's sites, in the structure's order.", "The formation energy is relative to bcc Na, fcc Ce, fcc Ac and orthorhombic S₈.", "Our list of phases has no other structure of this formula, so none was compared.", "r²SCAN leaves the 4f electron of trivalent Ce at the Fermi level, which can make an insulator a metal. A partly filled 4f shell has several states in r²SCAN, and a calculation can end in one that is up to 0.1 eV per atom above the lowest.", "Actinium has no stable isotope, so this crystal is radioactive.", "r²SCAN+rVV10 can choose the wrong magnetic order, or give one to a crystal that really has none.", "The moment on Ce is the spin alone, without the orbital moment, which opposes the spin and is usually larger."], "caution": "Some of these results are doubtful; see the notes after them.", "structure": {"cell": {"a": 7.018, "b": 4.249, "c": 7.369, "beta": 110.53}, "sites": [["Na", "1a", 0, 0, 0], ["Na", "1f", 0, 0.5, 0.5], ["Ce", "1e", 0.5, 0.5, 0], ["Ac", "1g", 0.5, 0, 0.5], ["S", "2m", 0.2611, 0, 0.7622], ["S", "2n", 0.2565, 0.5, 0.2422]], "relaxed_in": "r²SCAN+rVV10", "before_relaxation": {"source": "a calculated one from the Alexandria database", "space_group": "P2/m", "cell": {"a": 7.119, "b": 4.263, "c": 7.39, "beta": 110.24}, "sites": [["Na", "1a", 0, 0, 0], ["Na", "1f", 0, 0.5, 0.5], ["Ce", "1e", 0.5, 0.5, 0], ["Ac", "1g", 0.5, 0, 0.5], ["S", "2m", 0.2665, 0, 0.7651], ["S", "2n", 0.2611, 0.5, 0.2434]]}}, "values": {"formation_energy_eV_per_atom": -2.083, "energy_above_hull_meV_per_atom": 10, "cohesive_energy_eV_per_atom": 4.93, "band_gap_eV": 0.92, "gap_is_direct": false, "least_direct_gap_eV": 0.93, "density_g_per_cm3": 4.37, "volume_Å3_per_atom": 25.73, "magnetic_order": "ferromagnetic", "kind_of_order_is_decided_in_this_method": false, "net_moment_μB_per_formula_unit": 1.0, "formation_energy_with_spin_orbit_eV_per_atom": -2.081, "band_gap_with_spin_orbit_eV": 0.89, "dimensions_of_bonding": 3, "is_polar": false, "nearest_neighbours_Å": {"Ce–S": 2.87, "Na–S": 2.95, "Ac–S": 2.96}, "neighbours": {"Na1": "6 S at 2.95 Å [NaS₆ octahedron]", "Na2": "6 S (4 at 3.02 and 2 at 3.04 Å) [NaS₆ octahedron]", "Ce": "6 S (2 at 2.87 and 4 at 2.89 Å) [CeS₆ octahedron, angles 85 to 95°]", "Ac": "6 S (4 at 2.96 and 2 at 2.97 Å) [AcS₆ octahedron, angles 85 to 95°]", "S1": "2 Ce at 2.89 Å, 3 Na (1 at 2.95 and 2 at 3.02 Å) and 1 Ac at 2.97 Å", "S2": "1 Ce at 2.87 Å, 3 Na (2 at 2.95 and 1 at 3.04 Å) and 2 Ac at 2.96 Å"}, "lowest_mixture_of_other_formulas": [{"formula": "NaAcS2", "space_group": "I4_1/amd", "share_of_atoms": 0.5, "formation_energy_eV_per_atom": -2.11, "structure_is_by_analogy": true}, {"formula": "NaCeS2", "space_group": "R-3m", "share_of_atoms": 0.5, "formation_energy_eV_per_atom": -2.076, "structure_is_from": "the Materials Project"}], "energy_above_that_mixture_meV_per_atom": 10}, "notes_on_the_results": {"notes": ["Another state ties with parallel spins, which are shown by convention.", "The lowest orders that were compared lie within 1 meV per magnetic atom of each other, so in this method the crystal would order only below about 10 K, if at all, unless other pairs of spins couple more strongly.", "Through its 6 S, Na1 shares edges with 6 Na, 4 Ce and 2 Ac, and corners with 6 Ac. Through its 6 S, Na2 shares edges with 6 Na, 2 Ce and 4 Ac, and corners with 6 Ce. Through its 6 S, Ce shares edges with 6 Na, 2 Ce and 4 Ac, and corners with 6 Na. Through its 6 S, Ac shares edges with 6 Na, 4 Ce and 2 Ac, and corners with 6 Na.", "The magnetic order is undecided, since the lowest states are too close to rank with confidence.", "The gap depends on the order: in r²SCAN+rVV10 and on the same k-points, another state, with opposed spins and no net moment, has a gap that is 0.11 eV wider.", "The band gap is indirect, from the zone-boundary point k = (0, 0.5, 0.5) to the zone-boundary point k = (0.5, 0.5, 0). Both edges of the gap belong to the majority spin. The least direct gap within one spin lies at the zone-boundary point k = (0.5, 0.5, 0). Here k is in the reciprocal axes of the conventional cell.", "Beside the open 4f shell of trivalent Ce, the gap in r²SCAN+rVV10 usually opens at the 4f levels, and one of this size was typically a third of HSE06's in our tests."]}, "run_times": {"relaxation_and_ground_state": ["The learned potential PET-MAD, first guess at the structure, which DFT may not use (8 atoms): 11 s on 4 vCPUs (AMD EPYC).", "r²SCAN+rVV10 single point, 5 runs (8 atoms): from 32 s (96 k-points, light settings) to 1.8 min (48 k-points, spin-polarised) on 4 vCPUs (Intel Xeon), summing to 6.2 min.", "r²SCAN+rVV10 single point, 11 runs (spin-polarised): from 12 s (16 atoms, 48 k-points, light settings) to 95 s (16 atoms, 120 k-points) on 16 vCPUs, summing to 7.0 min.", "r²SCAN+rVV10 relaxation (8 atoms, 96 k-points, spin-polarised, 7 steps): 56 s on 16 vCPUs (AMD EPYC).", "r²SCAN+rVV10 single point with band energies, 2 runs (8 atoms, 240 k-points, spin-polarised): 27 s (bands at 45 k-points) and 76 s (bands at 187 k-points) on 16 vCPUs.", "r²SCAN+rVV10 single point with band energies (8 atoms, 54 k-points, bands at 16 k-points, spin-polarised): 99 s on 4 vCPUs (Intel Xeon).", "r²SCAN+rVV10+SOC single point with band energies (8 atoms, 54 k-points, bands at 16 k-points): 99 s on 16 vCPUs (Intel Xeon).", "Together these used 3.5 vCPU-hours."]}}